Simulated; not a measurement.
{"formula": "BaFeAsO", "space_group": "P4/nmm", "property": "Bader charges", "method": {"name": "r²SCAN, with Bader's analysis of the density", "program": "our DFT code", "known_error": "In our tests on over 100 crystals, our DFT code's and VASP's mean charges of an element differed by 0.01 e in the median, and by about 0.3 e at most, in perchlorates, where our DFT code's match a calculation with all the electrons."}, "notes": ["A Bader charge is not an oxidation state: in a salt it's usually smaller, and in an alloy it also counts how the atoms share the space.", "Our own script averages the atoms' charges, and gives any maximum of the density on a bond between two like atoms of a non-metal or metalloid to those atoms.", "Electrons between the atoms, as in an electride, count as an atom's unless the density has a maximum there.", "The remaining notes are on the crystal's structure and ground state.", "In square sheets of Fe in tetrahedra, r²SCAN gives moments that are too large, and often a gap. Real crystals with such sheets are mostly metals, with smaller moments or, as in FeSe and LiFeAs, no magnetic order.", "r²SCAN can give a metal moments that are too large, or that the real one lacks, and can choose the wrong order."], "values": {"mean_charges_e": {"Ba": 1.47, "Fe": 0.62, "As": -0.88, "O": -1.21}, "mean_basin_volumes_Å3": {"Ba": 27.3, "Fe": 14.5, "As": 31.9, "O": 16.4}}, "structure": {"origin_choice": 2, "cell": {"a": 4.178, "c": 10.328}, "sites": [["Ba", "2c", 0.25, 0.25, 0.3687], ["Fe", "2a", 0.75, 0.25, 0], ["As", "2c", 0.25, 0.25, 0.8785], ["O", "2b", 0.75, 0.25, 0.5]], "relaxed_in": "r²SCAN", "starting_structure": "a calculated one from the Open Quantum Materials Database"}, "ground_state": {"method": "r²SCAN", "program": "our DFT code", "energy_above_hull_meV_per_atom": 289, "magnetic_order": "ferrimagnetic"}, "run_times": {"this_property": ["Our DFT code, r²SCAN single point with Bader charges (8 atoms, 486 k-points, spin-polarised): 78 s on 4 vCPUs (AMD EPYC)."]}}